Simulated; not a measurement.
{"formula": "Ni9In2Sn", "space_group": "P4/mmm", "property": "magnetic ground state among collinear orders", "method": {"name": "r²SCAN", "program": "dft", "known_error": "On metals of V to Ni other than oxides and halides in our tests, it told rightly whether a magnet has a net moment or is an antiferromagnet in 82 of 96, made strong magnets' net moments 14% too large on average, and gave moments to 13 of 22 that have no magnetic order. Its competing phases and elements may have used any of our builds. Put on one zero, their energies agreed within 0.13 meV per atom in nine of ten, but about one magnetic run in fifty ended in another state."}, "notes": ["The moments are spins alone, and a site's is that within a sphere whose radius is about 0.4 of its atom's shortest bond.", "A label such as Ni1 counts that element's sites, in the structure's order.", "The values with spin–orbit coupling rest on a further run, with no atom moved and the spins started along c. All the others leave it out.", "Moments that are too large can reverse the polarisation's sign, as they do in iron.", "In our tests r²SCAN made most magnetic metals' net moments too large, a few by over half. A weak moment can be several times too large, and even a large one may not be real."], "caution": "Some of these results are doubtful; see the notes after them.", "structure": {"cell": {"a": 3.696, "c": 11.085}, "sites": [["Ni", "1a", 0, 0, 0], ["Ni", "2e", 0, 0.5, 0.5], ["Ni", "2g", 0, 0, 0.3324], ["Ni", "4i", 0, 0.5, 0.1655], ["In", "2h", 0.5, 0.5, 0.3333], ["Sn", "1c", 0.5, 0.5, 0]], "relaxed_in": "r²SCAN", "starting_structure": "a calculated one from the Alexandria database"}, "values": {"magnetic_order": "ferromagnetic", "kind_of_order_is_decided_in_this_method": true, "net_moment_μB_per_formula_unit": 2.13, "magnetisation_T": 0.16, "site_moments_μB": {"Ni1": 0.16, "Ni2": 0.38, "Ni3": 0.36, "Ni4": 0.24}, "spin_polarisation_at_fermi_level_percent": -69, "with_spin_orbit": {"sizes_of_spin_moments_μB": {"Ni": {"from": 0.17, "to": 0.38}}, "net_spin_moment_μB_per_formula_unit": 2.19}, "without_it_on_the_same_k_points": {"sizes_of_spin_moments_μB": {"Ni": {"from": 0.17, "to": 0.38}}, "net_spin_moment_μB_per_formula_unit": 2.22}, "list_of_orders": [{"order": "parallel spins", "energy_meV_per_magnetic_atom": 0}, {"order": "no moments", "energy_meV_per_magnetic_atom": 18.2}]}, "ground_state": {"method": "r²SCAN", "program": "dft", "energy_above_hull_meV_per_atom": 51}, "notes_on_the_results": {"notes": ["By their coarse meshes of k-points, the list's energies can be several meV off.", "The polarisation is averaged over about 0.1 eV, and is negative since it favours the minority spin.", "DFT often gives a metal weak moments that the real one lacks, so this one's may not be real.", "This is the lowest state found from nine collinear starts. The list's distances and energies, per magnetic atom, are from rougher runs with fewer k-points, on the structure relaxed from parallel spins. With the full k-points, and relaxed only where that promised a gain, the best other state lies 17.7 meV per magnetic atom higher. The atoms that count as magnetic here are 8/9 of the Ni."]}}